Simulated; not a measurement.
{"formula": "SrPdIn4", "space_group": "Cmcm", "property": "phonon-limited electrical resistivity", "method": {"name": "Harmonic phonons and their coupling to the electrons by linear response in r²SCAN, without spin–orbit coupling, and then the Boltzmann equation, whose result our own script scales to the converged plasma energy", "program": "dft", "known_error": "In our tests it gave 0.35 to 1.6 times the measured resistivities of 37 compounds, and typically 0.85 times."}, "notes": ["The mesh of phonons stands for a supercell 11 Å wide. The electrons' smearing of 0.4 eV, with which the phonons were calculated, can hide a weak charge-density wave. For the sums over the Fermi surface, the phonons and their coupling were interpolated onto a much denser mesh.", "The resistivity that is given without an axis is the inverse of the conductivity's mean over directions, the mean free path is a mean too, and the plasma energy a root mean square.", "In our tests on 20 superconductors, λ in r²SCAN was typically 1.5 times the value inferred from experiment."], "caution": "Some of these results are doubtful; see the notes after them.", "values": {"resistivity_300K_microohm_cm": 20, "resistivity_by_axis_300K_microohm_cm": {"a": 14, "b": 28, "c": 23}, "resistivity_rise_300K_percent_per_K": 0.34, "resistivity_77K_microohm_cm": 4.4, "resistivity_of_8nm_wire_along_best_of_three_axes_300K_microohm_cm": 29, "current_weighted_mean_free_path_300K_nm": 8.9, "drude_lifetime_300K_fs": 9.7, "electronic_thermal_conductivity_by_wiedemann_franz_300K_W_per_m_K": 36, "plasma_energy_eV": 5.0, "plasma_energy_by_axis_eV": {"a": 5.9, "b": 4.2, "c": 4.8}, "root_mean_square_fermi_speed_1e6_m_per_s": 0.81, "states_of_both_spins_at_fermi_level_per_eV_per_atom": 0.36, "electron_phonon_coupling_lambda": 0.43, "transport_electron_phonon_coupling": 0.43, "phonon_energy_below_which_half_of_the_transport_coupling_lies_meV": 8.7, "phonon_energy_below_which_half_of_the_resistivity_at_77K_lies_meV": 8.3}, "structure": {"cell": {"a": 4.583, "b": 17.196, "c": 7.516}, "sites": [["Sr", "4c", 0, 0.3766, 0.25], ["Pd", "4c", 0, 0.7251, 0.25], ["In", "4a", 0, 0, 0], ["In", "4c", 0, 0.5697, 0.25], ["In", "8f", 0, 0.1851, 0.0511]], "relaxed_in": "r²SCAN", "starting_structure": "a calculated one from the Materials Project"}, "ground_state": {"method": "r²SCAN", "program": "dft", "energy_above_hull_meV_per_atom": 2, "magnetic_order": "none"}, "notes_on_the_results": {"notes": ["In μΩ cm, the resistivity is 1207 times the transport coupling, λ_tr, over the square of the plasma energy in eV, times 0.99 for how fully 300 K excites the phonons, and times 0.98 for the rest: the current favours the states that scatter least, and the bands change within kT of the Fermi level. The rise with temperature and the value at 77 K are by Ziman's formula, which at 77 K lay 10 to 80% above the full Boltzmann equation in our tests.", "The wire is a square one along a, the best of three directions at right angles, whose walls scatter every electron diffusely. Wires in other directions may differ: in our two tests on cubic metals, they gave up to 7% more in NiAl, and about twice as much in ReO₃.", "The mean free path isn't scaled to the converged plasma energy, and its convergence with the mesh for the Fermi surface wasn't checked. With an eighth of the points on the mesh for the Fermi surface, the resistivity comes out within 1%, and the wire's differs by 1%. The full mesh's density of states is within 3% of the converged one. The phonons' own mesh wasn't refined. At q = (0, 1, 0), q = (0, 1, 0.5), q = (0.5, 0.5, 0) and q = (0.5, 0.5, 0.5) in the reciprocal axes of the cell that is given, where a distortion would double the primitive cell, the phonons are merely interpolated, so an instability there could be missed."]}, "run_times": {"this_property": ["r²SCAN single point, 2 runs (12 atoms): 7 s (36 k-points) and 45 s (360 k-points) on 4 vCPUs.", "r²SCAN relaxation (12 atoms, 160 k-points, 5 steps): 24 s on 4 vCPUs (Intel Xeon 6975P-C).", "r²SCAN DFPT electron–phonon coupling with its ground state, Boltzmann resistivity and Eliashberg equations (12 atoms, 162 k-points, 6-point q-mesh, 3,072-point fine k- and q-mesh): 50 min on 60 vCPUs (Intel Xeon).", "Together these used 50 vCPU-hours."]}}